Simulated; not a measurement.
{"formula": "C6H16Br6N4O4Re", "space_group": "P-1", "property": "band gap and magnetic moments under pressure", "method": {"name": "r²SCAN+rVV10, from cells of slightly less and more volume with the shape and atoms relaxed, at 0 K", "program": "dft", "known_error": "In our tests of r²SCAN on nine mostly stiff crystals without moments, the gap's dE/d ln V was on average 1.0 eV from the measured one and its dE/dP 7 meV per GPa, though a soft crystal's error per GPa can be many times that, and those tests say nothing of a magnet's slopes."}, "notes": ["Its molecules, chains or layers are only weakly bound to one another, so the modulus, and any slope per GPa, is rough.", "The slopes leave out spin–orbit coupling, which can change them.", "The remaining notes are on the crystal's structure and ground state.", "Without a U, the gap in r²SCAN+rVV10 of a compound with moments on an open d shell can be several times too narrow.", "With spin–orbit coupling a gap in r²SCAN+rVV10 is usually too narrow, so it needn't be nearer the real one than the gap without.", "The magnetic orders were compared without spin–orbit coupling, which is strong on Re, and can change which is lowest.", "r²SCAN+rVV10 can choose the wrong magnetic order, or give one to a crystal that really has none."], "caution": "Some of these results are doubtful; see the notes after them.", "values": {"gap_slope_with_pressure_meV_per_GPa": -54.8, "gap_slope_with_log_volume_eV": 0.9, "least_direct_gap_slope_with_log_volume_eV": -1.01, "log_moment_slope_with_log_volume": 0.03, "hydrostatic_bulk_modulus_GPa": 16.4}, "structure": {"cell": {"a": 8.505, "b": 8.329, "c": 7.917, "alpha": 112.53, "beta": 110.8, "gamma": 95.59}, "sites": [["N", "2i", 0.3317, 0.6057, 0.559], ["N", "2i", 0.4654, 0.6654, 0.395], ["H", "2i", 0.1683, 0.5774, 0.8716], ["H", "2i", 0.1685, 0.7851, 0.5484], ["H", "2i", 0.2757, 0.4309, 0.8528], ["H", "2i", 0.3466, 0.1666, 0.8565], ["H", "2i", 0.2959, 0.5591, 0.6481], ["H", "2i", 0.3397, 0.8603, 0.3347], ["H", "2i", 0.522, 0.3162, 0.9662], ["H", "2i", 0.4508, 0.324, 0.6693], ["Re", "1a", 0, 0, 0], ["C", "2i", 0.2677, 0.7327, 0.5077], ["C", "2i", 0.3519, 0.7702, 0.4037], ["C", "2i", 0.4524, 0.5645, 0.4896], ["O", "2i", 0.2665, 0.5442, 0.844], ["O", "2i", 0.4043, 0.2723, 0.8553], ["Br", "2i", 0.0962, 0.1169, 0.3749], ["Br", "2i", 0.059, 0.3181, 0.0416], ["Br", "2i", 0.3096, 0.0012, 0.0488]], "relaxed_in": "r²SCAN+rVV10", "starting_structure": "a measured one from the Crystallography Open Database"}, "ground_state": {"method": "r²SCAN+rVV10", "program": "dft", "energy_above_hull_meV_per_atom": 142, "band_gap_eV": 1.9, "band_gap_with_spin_orbit_eV": 1.7, "magnetic_order": "ferromagnetic", "kind_of_order_is_decided_in_this_method": false}, "notes_on_the_results": {"notes": ["With 2% less and more volume (steps of 0.02 in ln V), and the shape and atoms relaxed, in the same magnetic order, the pressure changes by +0.35 and −0.30 GPa, which is a bulk modulus of 16.4 GPa. Each 1% of volume changes a by 0.13%, b by 0.26% and c by 0.45%, and the angles too.", "The r²SCAN+rVV10 gap changes by −19 meV when squeezed and by +17 meV when stretched, so dE/d ln V is 0.90 eV and dE/dP is −54.8 meV per GPa.", "The least direct gap changes by +19 meV when squeezed and by −22 meV when stretched, so its dE/d ln V is −1.01 eV and its dE/dP is 61.6 meV per GPa.", "The integral of the spin density's size, which is 0.09 μB per atom, changes by −0.07% when squeezed and by +0.06% when stretched, so d ln m/d ln V is 0.03. The net moment doesn't change.", "A slope of under 1 eV in the volume is within the method's error, so even its sign is unsure.", "The remaining notes are on the crystal's structure and ground state.", "The magnetic order is undecided, since the lowest states are too close to rank with confidence. The spins lie 7.9 Å or more apart and hardly couple, so they would be paramagnetic at all but the lowest temperatures.", "The gap depends on the order: in r²SCAN+rVV10 and on the same k-points, another state, with opposed spins and no net moment, has a gap that is 0.11 eV wider."]}, "run_times": {"this_property": ["r²SCAN+rVV10 relaxation in a fixed cell, 9 runs (37 atoms, 80 k-points, spin-polarised): from 30 s (2 steps) to 2.4 min (6 steps) on 16 vCPUs, summing to 13 min.", "r²SCAN+rVV10 single point with band energies, 3 runs (37 atoms, 80 k-points, spin-polarised): from 30 s to 55 s (both of those: bands at 57 k-points) on 16 vCPUs, summing to 2.0 min.", "Together these used 4.0 vCPU-hours."]}}